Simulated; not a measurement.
{"formula": "UNi2Sn", "space_group": "Fm-3m", "property": "plasma frequency and Fermi velocity", "method": {"name": "r²SCAN", "program": "The DFT code and BoltzTraP2 26.3.1", "known_error": "In our tests on 28 metals, its plasma frequencies missed the measured ones by 13% in the median and were mostly too high, most of all in the magnets Fe and FeSn, at 1.7 and 2.6 times the measured."}, "notes": ["BoltzTraP2 interpolated the bands from 144 irreducible k-points. The sums over the Fermi surface are at 300 K, without spin–orbit coupling, averaged over magnetic domains. The plasma frequency is Drude's, unscreened. All electrons are taken to have one mean free path λ, which isn't calculated. Correlations that make electrons heavier are left out.", "In reality an actinide's 5f bands are much changed by spin–orbit coupling and by correlation, which are left out, so these figures are only a rough guide wherever those bands reach the Fermi level.", "These are the figures of the magnetic order that is given, and can change much with that order.", "The remaining notes are on the crystal's structure and ground state.", "A partly filled 5f shell has several states in r²SCAN, and a calculation can end in one that is up to 0.1 eV per atom above the lowest, with another gap and another ranking of the magnetic orders. In our tests, r²SCAN's volumes for metals with moments on uranium ran from 4% too small to 7% too large.", "DFT can miss strong correlation in the 5f bands of uranium, so the real states at the Fermi level may be quite different.", "r²SCAN can give a metal moments that are too large, or that the real one lacks, and can choose the wrong order."], "caution": "The crystal's structure or ground state is in some doubt; see the notes after the results.", "structure": {"cell": {"a": 6.486}, "sites": [["U", "4a", 0, 0, 0], ["Ni", "8c", 0.25, 0.25, 0.25], ["Sn", "4b", 0.5, 0.5, 0.5]], "relaxed_in": "r²SCAN", "starting_structure": "a measured one from the Crystallography Open Database"}, "values": {"plasma_frequency_eV": 2.56, "rms_fermi_velocity_1e5_m_per_s": 1.76, "resistivity_times_mean_free_path_1e-16_ohm_m2": 17.1}, "ground_state": {"method": "r²SCAN", "program": "dft", "energy_above_hull_meV_per_atom": 49, "magnetic_order": "antiferromagnetic"}, "notes_on_the_results": {"notes": ["On their own k-mesh, these sums have 1.38 states per eV and atom at the Fermi level.", "The remaining notes are on the crystal's structure and ground state.", "The ground state's moments on uranium are the spins alone, without the orbital moments that spin–orbit coupling brings. The real moments on uranium, and their order, may be quite different, and in many such metals they vanish.", "In its magnetic order, a distortion strains the crystal by up to 1.4%, which is averaged out in the structure that is given."]}, "run_times": {"this_property": ["r²SCAN single point with band energies, 3 runs (8 atoms, 640 k-points, spin-polarised): from 21 s (bands at 60 k-points) to 27 s (bands at 320 k-points) on 16 vCPUs (AMD EPYC), summing to 75 s.", "BoltzTraP2, band interpolation and Boltzmann transport, 2 runs (8 atoms): 5 s (16 bands, 60 irreducible k-points) and 5 s (18 bands, 144 irreducible k-points) on 4 vCPUs (AMD EPYC).", "Together these used 21 vCPU-minutes."]}}